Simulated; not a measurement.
{"formula": "BiCmRu2O7", "space_group": "Imma", "property": "relaxed structure and formation energy", "method": {"name": "r²SCAN", "program": "dft", "known_error": "On compounds of Pa to Cm in our tests, with or without rVV10, it missed over 50 measured formation enthalpies by 0.07 to 0.08 eV per atom and 147 volumes by 2.2% on average."}, "notes": ["DFT took every step of the relaxation. No distortion of lower symmetry was looked for, except any that an order of spins or orbitals brings, so the crystal may be unstable against one.", "The values with spin–orbit coupling rest on a further run, with no atom moved and the spins started along c. All the others leave it out. With Pa to Cm we haven't tested the coupling's effect on the formation energy against measurement, and it can differ much between functionals and between programs.", "The hull is built from a list of measured and predicted phases of these elements, in the same method. Most of those were relaxed by a learned potential and then loosely by DFT, which in a few left the potential's cell as it was.", "In our tests the cohesive energies of 22 transition metals missed by 0.4 eV per atom on average, and a compound carries its elements' errors in proportion.", "In our tests the cohesive energies of Th to Cm missed by up to 1 eV per atom.", "Without spin–orbit coupling, which lowers free atoms of Tl, Pb, Bi and Po, the cohesive energy is too high.", "The density takes Cm's mass number as 247.", "The states at the Fermi level are averaged over about 0.1 eV.", "A label such as Ru1 counts that element's sites, in the structure's order.", "Our list of phases has no other structure of this formula, so none was compared.", "Nearly all the compounds of Cm from which the hull is built are copies of like elements' compounds, so a missing competing phase is likelier than usual.", "Curium has no stable isotope, so this crystal is radioactive.", "Without a U, r²SCAN can turn an insulating oxide or halide with moments into a metal.", "The magnetic orders were compared without spin–orbit coupling, which is strong on Ru, and can change which is lowest.", "r²SCAN can give a metal moments that are too large, or that the real one lacks, and can choose the wrong order."], "caution": "Some of these results are doubtful; see the notes after them.", "structure": {"cell": {"a": 7.256, "b": 7.356, "c": 10.344}, "sites": [["Bi", "4c", 0.25, 0.25, 0.25], ["Cm", "4a", 0, 0, 0], ["Ru", "4b", 0, 0, 0.5], ["Ru", "4d", 0.25, 0.25, 0.75], ["O", "4e", 0, 0.25, 0.1234], ["O", "4e", 0, 0.25, 0.4228], ["O", "4e", 0, 0.25, 0.8353], ["O", "16j", 0.2023, 0.0451, 0.6262]], "relaxed_in": "r²SCAN", "before_relaxation": {"source": "a guess, made by putting other elements into another crystal's structure, with its cell estimated from like compounds, by learned potentials and a fit to DFT's volumes", "space_group": "Imma", "cell": {"a": 7.247, "b": 7.339, "c": 10.298}, "sites": [["Bi", "4c", 0.25, 0.25, 0.25], ["Cm", "4a", 0, 0, 0], ["Ru", "4b", 0, 0, 0.5], ["Ru", "4d", 0.25, 0.25, 0.75], ["O", "4e", 0, 0.25, 0.1207], ["O", "4e", 0, 0.25, 0.4217], ["O", "4e", 0, 0.25, 0.8299], ["O", "16j", 0.2023, 0.0452, 0.626]]}}, "values": {"formation_energy_eV_per_atom": -1.753, "energy_above_hull_meV_per_atom": 9, "cohesive_energy_eV_per_atom": 5.26, "band_gap_eV": 0.0, "states_at_fermi_level_per_eV_per_atom": 0.17, "unenhanced_sommerfeld_coefficient_mJ_per_K2_per_mol_of_atoms": 0.4, "density_g_per_cm3": 9.26, "volume_Å3_per_atom": 12.55, "magnetic_order": "ferrimagnetic", "kind_of_order_is_decided_in_this_method": false, "net_moment_μB_per_formula_unit": 0.0, "formation_energy_with_spin_orbit_eV_per_atom": -1.705, "band_gap_with_spin_orbit_eV": 0.0, "states_at_fermi_level_with_spin_orbit_per_eV_per_atom": 0.2, "dimensions_of_bonding": 3, "is_polar": false, "nearest_neighbours_Å": {"Ru–O": 1.99, "Bi–O": 2.24, "Cm–O": 2.24}, "neighbours": {"Bi": "8 O (2 at 2.24, 4 at 2.54 and 2 at 2.55 Å, the nearest two 180° apart)", "Cm": "8 O (2 at 2.24, 2 at 2.51 and 4 at 2.55 Å)", "Ru1 and Ru2": "6 O at 1.99 to 2.02 Å [RuO₆ octahedron, angles 83 to 97°]", "O1": "2 Bi at 2.24 Å and 2 Cm at 2.24 Å", "O2": "2 Ru at 2.00 Å (133° apart) and 2 Bi at 2.55 Å", "O3": "2 Ru at 2.02 Å (128° apart) and 2 Cm at 2.51 Å", "O4": "2 Ru at 1.99 and 2.01 Å (132° apart), 1 Bi at 2.54 Å and 1 Cm at 2.55 Å"}, "shortest_distances_of_other_pairs_Å": {"Bi–Bi": 3.63, "Cm–Ru": 3.63, "Ru–Ru": 3.63, "Bi–Cm": 3.66, "Bi–Ru": 3.66, "Cm–Cm": 3.68}, "lowest_mixture_of_other_formulas": [{"formula": "RuO2", "space_group": "P4_2/mnm", "share_of_atoms": 0.423, "formation_energy_eV_per_atom": -1.193, "structure_is_from": "the Materials Project"}, {"formula": "Cm5Ru2O12", "space_group": "C2/m", "share_of_atoms": 0.345, "formation_energy_eV_per_atom": -2.798, "structure_is_by_analogy": true}, {"formula": "Bi2O3", "space_group": "P2_1/c", "share_of_atoms": 0.227, "formation_energy_eV_per_atom": -1.284, "structure_is_from": "the Materials Project"}, {"formula": "Ru", "share_of_atoms": 0.004}], "energy_above_that_mixture_meV_per_atom": 9}, "notes_on_the_results": {"notes": ["Through its 8 O, Bi shares edges with 2 Bi, 4 Cm and 6 Ru. Through its 8 O, Cm shares edges with 4 Bi, 2 Cm and 6 Ru. Through its 6 O, Ru1 shares edges with 4 Bi and 2 Cm, and corners with 6 Ru (Ru–O–Ru 132 to 133°). Through its 6 O, Ru2 shares edges with 2 Bi and 4 Cm, and corners with 6 Ru (Ru–O–Ru 128 to 132°).", "The formation energy is relative to rhombohedral Bi, antiferromagnetic distorted double hcp Cm, hcp Ru and O₂ molecules.", "The relaxed crystal is itself among the listed phases, one built by analogy with a form of SmBiRu₂O₇.", "The magnetic order is undecided, since the lowest states are too close to rank with confidence."]}, "run_times": {"relaxation_and_ground_state": ["r²SCAN single point (22 atoms, 45 k-points, spin-polarised): 77 s on 4 vCPUs (Intel Xeon).", "r²SCAN single point, 36 runs (spin-polarised): from 17 s (22 atoms, 5×5×5 k-mesh, light settings) to 9.8 min (44 atoms, 192 k-points) on 16 vCPUs, summing to 91 min.", "r²SCAN relaxation, 6 runs (spin-polarised): from 3.4 min (22 atoms, 5×5×5 k-mesh, 6 steps) to 42 min (44 atoms, 72 k-points, 22 steps) on 16 vCPUs, summing to 2.0 h.", "r²SCAN single point with band energies, 2 runs (22 atoms, 384 k-points, spin-polarised): 3.1 min (bands at 38 k-points) and 5.6 min (bands at 239 k-points) on 16 vCPUs (Intel Xeon).", "r²SCAN single point with density of states (22 atoms, 4×4×4 k-mesh, 8×8×8 k-mesh for the density of states, spin-polarised): 44 s on 16 vCPUs (Intel Xeon).", "r²SCAN+SOC single point with density of states (22 atoms, 4×4×4 k-mesh, 8×8×8 k-mesh for the density of states): 9.6 min on 16 vCPUs (AMD EPYC).", "Together these used 61 vCPU-hours."]}}